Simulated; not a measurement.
{"formula": "La2Ni3PtP4", "space_group": "P-4m2", "property": "band gap", "method": {"name": "HSE06, without phonons or spin–orbit coupling, but for the values that name the coupling", "program": "dft", "known_error": "In our tests HSE06 closed several narrow gaps, of up to 0.3 eV, and an optical one of 0.75 eV. A zero can also be false where the real crystal has a lower symmetry."}, "structure": {"cell": {"a": 4.153, "c": 9.317}, "sites": [["La", "2g", 0, 0.5, 0.2582], ["Ni", "1a", 0, 0, 0], ["Ni", "2g", 0, 0.5, 0.6075], ["Pt", "1b", 0.5, 0.5, 0], ["P", "1c", 0.5, 0.5, 0.5], ["P", "1d", 0, 0, 0.5], ["P", "2g", 0, 0.5, 0.8628]], "relaxed_in": "r²SCAN", "starting_structure": "a calculated one from the Alexandria database"}, "values": {"band_gap_eV": 0.0, "band_gap_with_spin_orbit_eV": 0.0}, "ground_state": {"method": "r²SCAN", "program": "dft", "energy_above_hull_meV_per_atom": 61, "band_gap_eV": 0.0, "band_gap_with_spin_orbit_eV": 0.0, "magnetic_order": "none"}, "notes_on_the_results": {"notes": ["When HSE06 is made self-consistent with spin–orbit coupling, there is still no gap."]}, "run_times": {"this_property": ["HSE06 single point with band energies (10 atoms, 147 k-points, bands at 11 k-points): 90 s on 16 vCPUs (Intel Xeon).", "r²SCAN+SOC single point with band energies (10 atoms, 192 k-points, with a search for the band edges over many further k-points): 18 s on 16 vCPUs (AMD EPYC).", "HSE06+SOC single point with band energies (10 atoms, 147 k-points, bands at 5 k-points): 2.6 min on 32 vCPUs (AMD EPYC).", "Together these used 1.9 vCPU-hours."]}}